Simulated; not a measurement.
{"formula": "InTiVBr6", "space_group": "C2", "property": "effective masses", "method": {"name": "r²SCAN+U+rVV10 without spin–orbit coupling or phonons, as the bare bands' conductivity masses, averaged over each edge's carriers at 300 K", "program": "The DFT code and BoltzTraP2 26.3.1"}, "notes": ["A carrier's mass is the harmonic mean over directions.", "The distance to the next band is the least at one k-point, among the states within 0.1 eV of the edge.", "A density-of-states mass is that of one band with both spins which would hold as many carriers.", "Spin–orbit coupling on its heavy atoms can change the masses markedly.", "The moments are held in their order, which a real crystal may have lost at 300 K. Another order, even of nearly the same energy, can halve or double a heavy mass.", "These masses can depend strongly on the U, and with the same U two codes differed by a quarter in one of our tests. Real carriers in such a crystal may hop as small polarons, which are left out.", "Coordinates of k are in the reciprocal axes of the conventional cell.", "The remaining notes are on the crystal's structure and ground state.", "The crystal's structure is within 0.1 Å of space group P312.", "In our tests on five chlorides and bromides, the gap in r²SCAN with a U was up to 1.5 eV too narrow.", "r²SCAN+U+rVV10 can choose the wrong magnetic order, or give one to a crystal that really has none.", "With a U, an order of the d orbitals can distort a crystal far more than it really does."], "caution": "Some of these results are doubtful; see the notes after them.", "values": {"electron_mass_mₑ": 7.5, "electron_masses_by_direction_mₑ": {"at 21° from the normal to the ab plane": 4.8, "at 21° from a": 7.6, "along b": 16}, "electron_density_of_states_mass_mₑ": 6.9, "effective_density_of_conduction_states_at_300_K_per_cm3": 4.6e+20, "conduction_bottom_at": "near k = (0.67, 0, −0.33)", "distance_to_the_next_conduction_band_of_its_spin_eV": 0.01, "distance_to_the_conduction_bottom_of_the_other_spin_eV": 0.72, "hole_mass_mₑ": 2.4, "hole_masses_by_direction_mₑ": {"at 12° from the normal to the ab plane": 1.5, "along b": 2.4, "at 12° from a": 5.5}, "hole_density_of_states_mass_mₑ": 1.5, "effective_density_of_valence_states_at_300_K_per_cm3": 4.5e+19, "valence_top_at": "zone-boundary point k = (0, 1, 0)", "distance_to_the_next_valence_band_of_its_spin_eV": 0.17, "distance_to_the_valence_top_of_the_other_spin_eV": 0.31}, "structure": {"cell": {"a": 6.797, "b": 11.768, "c": 6.937, "beta": 90.1}, "sites": [["In", "2a", 0, 0, 0], ["Ti", "2b", 0, 0.3348, 0.5], ["V", "2b", 0, 0.67, 0.5], ["Br", "4c", 0.1298, 0.5002, 0.715], ["Br", "4c", 0.1816, 0.1887, 0.7151], ["Br", "4c", 0.189, 0.8164, 0.7196]], "relaxed_in": "r²SCAN+U+rVV10 (U = 1.4 eV on Ti and 1 eV on V)", "starting_structure": "a calculated one from the Alexandria database"}, "ground_state": {"method": "r²SCAN+U+rVV10", "program": "dft", "energy_above_hull_meV_per_atom": 40, "magnetic_order": "ferromagnetic", "kind_of_order_is_decided_in_this_method": false}, "notes_on_the_results": {"notes": ["HSE06 puts the conduction bottom at zone-boundary point k = (0.5, 0.5, −0.5), so the electrons' masses may differ from these.", "The gap of these bands, 1.01 eV, is well under HSE06's, 1.85, but HSE06 can overstate the gaps of such compounds, so either may be the nearer.", "The remaining notes are on the crystal's structure and ground state.", "The crystal's relaxation began in space group P312 with 9 atoms in the primitive cell, and didn't keep that symmetry.", "The magnetic order is undecided, since the lowest states are too close to rank with confidence.", "The gap depends on the order: in r²SCAN+U+rVV10 and on the same k-points, another state, with opposed spins and no net moment, has a gap that is 0.19 eV wider."], "on_the_method": {"known_error": "We have no test on magnets or on bands as narrow as its electrons', whose masses depend strongly on the functional and the U, and whose real carriers often hop as small polarons."}}, "run_times": {"this_property": ["r²SCAN+U+rVV10 single point with band energies, 6 runs (9 atoms, 192 k-points, spin-polarised): from 26 s (bands at 1 k-point) to 85 s (bands at 320 k-points) on 16 vCPUs (Intel Xeon), summing to 5.6 min.", "BoltzTraP2, band interpolation and Boltzmann transport (9 atoms, 7 bands, 484 irreducible k-points): 5 s on 4 vCPUs (AMD EPYC).", "Together these used 90 vCPU-minutes."]}}